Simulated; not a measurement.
{"material": "Hf0.5Zr0.5O2 with Mg on 3.12% of the cation sites and compensating vacancies on 1.56% of the O sites, as a (111) film at 0% biaxial strain", "wanted": "its permittivity, stiffness and piezoelectric constants", "series": ["Hf0.5Zr0.5O2 with 1 X on cation sites and 1 anion vacancy, in a cell of 32 formula units, as a (111) film at 0% strain: the element X changes", "Fluorite oxides with 1 Mg on cation sites and 1 anion vacancy, in a cell of 32 formula units, as a (111) film at 0% strain: the host changes", "Hf0.5Zr0.5O2 with n Mg on cation sites and n anion vacancies, in a cell of 32 formula units, as a (111) film at 0% strain: the number n changes", "Hf0.5Zr0.5O2 with 1 Mg on cation sites and 1 anion vacancy, in a cell of 32 formula units, as a (111) film: the strain changes"], "method": "Plane-wave PAW DFT in our DFT code, at 0 K, in a neutral periodic cell of 32 formula units, Zr16Hf15MgO63, with a smooth cutoff centred at 570 eV (510 in HSE06). Structures were searched with the learned potential PET-MAD, and relaxed on the forces of r²SCAN+rVV10. The cations are in one fixed quasi-random arrangement. Vacancies and guest anions are on the lowest sites that a search of each stress-free phase found. The search for the tetragonal phase leans against forms in which Hf and Zr lose their eighth bond, so such a form can lie lower. The film is a bulk cell with no surfaces, whose plane is held at this strain from the same composition's stress-free polar phase (positive is tensile). It can stretch and shear out of that plane. The other phases are clamped to that plane, each in the lowest of the orientations that fit it best. One that wasn't found may last in an orientation that fits less well. Values in r²SCAN, PBEsol and LDA are each relaxed again in that functional, on its own lattice. Gaps are between the last filled and the first empty level on four k-points that include Γ, after a search for lower electronic states, and HSE06's are on the r²SCAN+rVV10 structures. Optical permittivities and Born charges are by perturbation theory, on k-points that our DFT code refines. The ions' harmonic response, the stiffness and the Berry phases are by finite differences on the k-point (¼, ¼, ¼).", "definitions": "Permittivities are relative and at fixed strain, stiffnesses are at fixed field, and piezoelectric constants are the proper ones. All are those of one domain, with no part from moving walls, hopping defects or a change of phase. Axes 1, 2 and 3 are x, y and z, which lie along or near each cell's a, b and c. In the polar phase a is the long axis, and c points along the polarisation as counted from the fluorite structure. The tetragonal phase has a cell like the fluorite's, and its fourfold axis is that of its largest shift, which is usually a. d33f is along the normal of the film, with the plane across it clamped. A mean is a third of the trace. Stiffnesses are the slopes of the stress in the strained state, and C13 is that of σ3. The effective polar frequency is that at which one vibration with all the Born charges' strength would give the ions' part of the permittivity. The shifts are means along axis 3, for a field or a strain along it, and linearity is tested only there. Coordinations are Hoppe's effective ones.", "known_errors": ["Mean errors of r²SCAN+rVV10 against measurements at room temperature, with marks that were set beforehand: monoclinic and polar fluorites' static permittivity, 17% on 4 values (mark 25%); bulk yttria-stabilised zirconia's static permittivity, 21% on 4 values (mark 20%) and 44% on 1 change with doping, which misses; doped tetragonal and cubic films' static permittivity, 41% on 6 values (mark 25%), which misses; yttria-stabilised zirconia's optical permittivity, 9% on 1 value (mark 10%).", "For HfO2 and its alloys alone, the sizes were off by these amounts: static permittivity −31 to +145% (8 values).", "For ZrO2 and its alloys alone, the sizes were off by these amounts: static permittivity −11 to +27% (6 values); optical permittivity +9% (1 value).", "Laboratories differ by up to about half on these permittivities. Stiffnesses, piezoelectric constants, strained films and uncompensated vacancies weren't checked against measurements.", "Against denser k-meshes, in one or two doped cells, the semilocal permittivities, stiffnesses and e33 moved by 0.2% at most, and the shears' e by under 2%, but the one k-point splits tetragonal HfO2's two equal principal values by up to 6%.", "In 16 polar cells VASP, along our DFT code's patterns of shifts, differed on average by 2.9% in the ions' part of ε33, 3.7% in e33 and 0.6% in C33.", "In 3 doped hafnias, the standard deviation between two or three quasi-random arrangements was 0 to 2% in the monoclinic phase's mean static permittivity, 1 to 5% in the polar one's, 18 to 39% in the tetragonal one's and 7 to 43% in e33.", "In 5 doped zirconias, the standard deviation between two or three quasi-random arrangements was 0 to 1% in the monoclinic phase's mean static permittivity, 1 to 10% in the polar one's, 2 to 7% in the tetragonal one's and 3 to 32% in e33."], "phases": {"polar orthorhombic (Pca2₁)": {"mean_static_permittivity": {"r²SCAN+rVV10": 22.9, "r²SCAN": 23.7, "PBEsol": 24.3, "LDA": 22.9}, "static_permittivity_normal_to_the_film": {"r²SCAN+rVV10": 23.2, "r²SCAN": 23.9, "PBEsol": 24.5, "LDA": 23.2}, "static_permittivity_11_22_33": {"r²SCAN+rVV10": [19.8, 24.4, 24.6], "r²SCAN": [20.3, 25.3, 25.4], "PBEsol": [21.1, 26.2, 25.5], "LDA": [19.9, 24.6, 24.0]}, "mean_optical_permittivity": {"r²SCAN+rVV10": 4.83, "r²SCAN": 4.8, "PBEsol": 5.25, "LDA": 5.25}, "e33_C_per_m2": {"r²SCAN+rVV10": -1.36, "r²SCAN": -1.23, "PBEsol": -1.29, "LDA": -1.46}, "e31_C_per_m2": {"r²SCAN+rVV10": -1.44, "r²SCAN": -1.75, "PBEsol": -1.39, "LDA": -1.02}, "e32_C_per_m2": {"r²SCAN+rVV10": -1.58, "r²SCAN": -1.59, "PBEsol": -1.51, "LDA": -1.45}, "e15_C_per_m2": {"r²SCAN+rVV10": -0.23, "r²SCAN": -0.29, "PBEsol": -0.23, "LDA": -0.15}, "e24_C_per_m2": {"r²SCAN+rVV10": 0.67, "r²SCAN": 0.66, "PBEsol": 0.71, "LDA": 0.74}, "d33f_pm_per_V": {"r²SCAN+rVV10": -1.82, "r²SCAN": -2.18, "PBEsol": -1.75, "LDA": -1.31}, "C11_C22_C33_GPa": {"r²SCAN+rVV10": [371, 391, 389], "r²SCAN": [348, 388, 390], "PBEsol": [357, 375, 373], "LDA": [392, 394, 387]}, "C23_C13_C12_GPa": {"r²SCAN+rVV10": [128, 112, 143], "r²SCAN": [126, 102, 131], "PBEsol": [126, 112, 140], "LDA": [135, 128, 159]}, "C44_C55_C66_GPa": {"r²SCAN+rVV10": [86, 84, 121], "r²SCAN": [84, 78, 117], "PBEsol": [80, 79, 115], "LDA": [84, 87, 124]}, "gap_eV": {"r²SCAN+rVV10": 4.1, "r²SCAN": 4.17, "PBEsol": 3.67, "LDA": 3.65, "HSE06": 5.25}, "lattice_constants_A": {"r²SCAN+rVV10": [5.242, 5.046, 5.072], "r²SCAN": [5.259, 5.057, 5.087], "PBEsol": [5.235, 5.041, 5.065], "LDA": [5.189, 5.004, 5.023]}, "what_explains_them_in_r²SCAN+rVV10": {"volume_per_cation_site_A3": 33.54, "density_g_per_cm3": 7.998, "by_element": {"Mg": {"coordination": 5.5, "bond_A": 2.105, "bader_charge_e": 1.77, "mean_born_charge_e": 2.26, "shift_against_O_pm_per_MV_per_cm": 1.15, "shift_against_O_pm_per_percent_of_strain": -2.03}, "Hf": {"coordination": 6.7, "bond_A": 2.129, "bader_charge_e": 2.73, "mean_born_charge_e": 5.21, "shift_against_O_pm_per_MV_per_cm": 0.78, "shift_against_O_pm_per_percent_of_strain": -0.98}, "Zr": {"coordination": 6.7, "bond_A": 2.143, "bader_charge_e": 2.69, "mean_born_charge_e": 5.3, "shift_against_O_pm_per_MV_per_cm": 0.85, "shift_against_O_pm_per_percent_of_strain": -1.03}, "O": {"coordination": 3.4, "bond_A": 2.135, "bader_charge_e": -1.36, "mean_born_charge_e": -2.62}}, "mean_stress_in_the_plane_GPa": 0.4, "anions'_mean_polar_shift_A": 0.272, "vacancies'_and_guest_anions'_sites": [{"what": "anion vacancy", "bonded_sites": ["Hf", "Mg", "Zr"], "nearest_dopant_A": 2.0}], "effective_polar_frequency_per_cm": 305, "ions'_part_of_the_permittivity_33": {"linear": 19.9, "between fields of ±1 MV/cm": 19.9}, "with_the_ions_clamped": {"e33_C_per_m2": 0.6, "C33_GPa": 432}, "ions'_part_of_e33_C_per_m2": {"linear": -1.96, "between strains of ±0.5%": -1.96}}}, "tetragonal (P4₂/nmc)": {"orientation": "It has its fourfold axis at about 55° to the film's normal.", "mean_static_permittivity": {"r²SCAN+rVV10": 55.5, "r²SCAN": 66.4, "PBEsol": 58.7, "LDA": 45.6}, "static_permittivity_normal_to_the_film": {"r²SCAN+rVV10": 61.3, "r²SCAN": 77.2, "PBEsol": 64.4, "LDA": 44.9}, "static_permittivity's_principal_values": {"r²SCAN+rVV10": [18.9, 65.1, 82.6], "r²SCAN": [19.1, 75.3, 104.8], "PBEsol": [20.2, 68.9, 87.1], "LDA": [20.2, 56.6, 60.2]}, "mean_optical_permittivity": {"r²SCAN+rVV10": 4.87, "r²SCAN": 4.83, "PBEsol": 5.3, "LDA": 5.33}, "gap_eV": {"r²SCAN+rVV10": 4.63, "r²SCAN": 4.63, "PBEsol": 4.13, "LDA": 4.08, "HSE06": 5.77}, "lattice_constants_A": {"r²SCAN+rVV10": [5.181, 5.065, 5.062], "r²SCAN": [5.206, 5.084, 5.079], "PBEsol": [5.168, 5.059, 5.055], "LDA": [5.109, 5.017, 5.017]}, "share_of_Hf_and_Zr_with_eight_bonds_of_those_that_vacancies_allow": {"r²SCAN+rVV10": 0.96, "r²SCAN": 0.81, "PBEsol": 1.0, "LDA": 1.0}, "what_explains_them_in_r²SCAN+rVV10": {"angles_deg": [89.8, 90.8, 90.4], "volume_per_cation_site_A3": 33.2, "density_g_per_cm3": 8.079, "by_element": {"Mg": {"coordination": 4.8, "bond_A": 2.079, "bader_charge_e": 1.77, "mean_born_charge_e": 2.29, "shift_against_O_pm_per_MV_per_cm": 3.62}, "Hf": {"coordination": 6.6, "bond_A": 2.134, "bader_charge_e": 2.73, "mean_born_charge_e": 5.26, "shift_against_O_pm_per_MV_per_cm": 3.15}, "Zr": {"coordination": 6.7, "bond_A": 2.153, "bader_charge_e": 2.7, "mean_born_charge_e": 5.38, "shift_against_O_pm_per_MV_per_cm": 2.94}, "O": {"coordination": 3.3, "bond_A": 2.143, "bader_charge_e": -1.36, "mean_born_charge_e": -2.65}}, "mean_stress_in_the_plane_GPa": 0.1, "anions'_mean_tetragonal_shift_along_a_b_c_A": [0.25, 0.02, 0.0], "vacancies'_and_guest_anions'_sites": [{"what": "anion vacancy", "bonded_sites": ["Hf", "Hf", "Mg", "Zr"], "nearest_dopant_A": 2.1}], "effective_polar_frequency_per_cm": 184, "ions'_part_of_the_permittivity_33": {"linear": 68.6, "between fields of ±1 MV/cm": 73.3}}}, "monoclinic (P2₁/c)": {"orientation": "It has its long axis (when stress-free) at about 55° to the film's normal, its twofold axis at about 55° to the film's normal and the normal within its acute angle.", "mean_static_permittivity": {"r²SCAN+rVV10": 27.3, "r²SCAN": 26.7, "PBEsol": 26.2, "LDA": 26.2}, "static_permittivity_normal_to_the_film": {"r²SCAN+rVV10": 22.6, "r²SCAN": 22.0, "PBEsol": 22.3, "LDA": 23.0}, "static_permittivity's_principal_values": {"r²SCAN+rVV10": [16.5, 23.4, 42.1], "r²SCAN": [16.6, 23.9, 39.7], "PBEsol": [17.2, 23.9, 37.5], "LDA": [17.0, 23.0, 38.7]}, "mean_optical_permittivity": {"r²SCAN+rVV10": 4.66, "r²SCAN": 4.63, "PBEsol": 5.05, "LDA": 5.07}, "gap_eV": {"r²SCAN+rVV10": 4.35, "r²SCAN": 4.4, "PBEsol": 3.94, "LDA": 3.92, "HSE06": 5.49}, "lattice_constants_A": {"r²SCAN+rVV10": [5.069, 5.174, 5.383], "r²SCAN": [5.082, 5.188, 5.408], "PBEsol": [5.067, 5.17, 5.382], "LDA": [5.024, 5.128, 5.319]}, "what_explains_them_in_r²SCAN+rVV10": {"angles_deg": [85.2, 88.5, 90.4], "volume_per_cation_site_A3": 35.16, "density_g_per_cm3": 7.629, "by_element": {"Mg": {"coordination": 5.2, "bond_A": 2.107, "bader_charge_e": 1.77, "mean_born_charge_e": 2.29, "shift_against_O_pm_per_MV_per_cm": 0.83}, "Hf": {"coordination": 6.2, "bond_A": 2.115, "bader_charge_e": 2.73, "mean_born_charge_e": 5.2, "shift_against_O_pm_per_MV_per_cm": 0.51}, "Zr": {"coordination": 6.2, "bond_A": 2.127, "bader_charge_e": 2.69, "mean_born_charge_e": 5.28, "shift_against_O_pm_per_MV_per_cm": 0.53}, "O": {"coordination": 3.2, "bond_A": 2.124, "bader_charge_e": -1.36, "mean_born_charge_e": -2.62}}, "mean_stress_in_the_plane_GPa": 3.3, "vacancies'_and_guest_anions'_sites": [{"what": "anion vacancy", "bonded_sites": ["Hf", "Mg", "Zr"], "nearest_dopant_A": 2.1}], "effective_polar_frequency_per_cm": 269, "ions'_part_of_the_permittivity_33": {"linear": 13.1, "between fields of ±1 MV/cm": 13.1}}}}, "r²SCAN+rVV10_structure_of_the_polar_phase": {"cell_A": [[10.485, 0.015, -0.006], [0.002, 10.091, -0.006], [0.002, 0.015, 10.144]], "fractional_positions": {"Mg": "0.9703 0.9709 0.9856", "Hf": "0.9833 0.9909 0.5030; 0.0151 0.7616 0.2499; 0.9828 0.4953 0.5033; 0.0147 0.2562 0.7490; 0.7335 0.7601 0.5001; 0.7326 0.2577 0.5007; 0.5165 0.7588 0.7494; 0.5158 0.7607 0.2516; 0.4892 0.4950 0.9979; 0.4836 0.4924 0.4981; 0.5184 0.2593 0.7489; 0.2624 0.9891 0.2518; 0.2307 0.7619 0.0021; 0.2329 0.7597 0.5006; 0.2523 0.2636 0.9884", "Zr": "0.0142 0.7601 0.7530; 0.9864 0.4882 0.9990; 0.0098 0.2645 0.2662; 0.7679 0.9918 0.7506; 0.7718 0.9908 0.2463; 0.7352 0.7585 0.0019; 0.7656 0.4906 0.7517; 0.7652 0.4944 0.2493; 0.7389 0.2531 0.0022; 0.4830 0.9900 0.0010; 0.4834 0.9903 0.5013; 0.5169 0.2577 0.2505; 0.2612 0.9886 0.7553; 0.2651 0.4965 0.7466; 0.2654 0.4940 0.2452; 0.2360 0.2579 0.4995", "O": "0.8622 0.8499 0.8707; 0.8828 0.8543 0.6225; 0.8678 0.8566 0.3758; 0.8785 0.8447 0.1263; 0.9354 0.5862 0.8200; 0.8167 0.5913 0.5700; 0.9337 0.5911 0.3216; 0.8156 0.5843 0.0654; 0.8692 0.3512 0.8757; 0.8832 0.3550 0.6249; 0.8650 0.3578 0.3788; 0.8893 0.3545 0.1279; 0.9326 0.0892 0.8109; 0.8150 0.0891 0.5663; 0.9360 0.0904 0.3244; 0.8369 0.0952 0.0747; 0.6132 0.8938 0.8756; 0.6328 0.8927 0.6252; 0.6162 0.8937 0.3755; 0.6320 0.8958 0.1256; 0.6816 0.6585 0.8192; 0.5664 0.6597 0.5684; 0.6831 0.6614 0.3202; 0.5662 0.6599 0.0739; 0.6177 0.3936 0.8745; 0.6334 0.3938 0.6241; 0.6157 0.3944 0.3754; 0.6374 0.3921 0.1239; 0.6811 0.1587 0.8217; 0.5664 0.1594 0.5712; 0.6855 0.1605 0.3198; 0.5689 0.1562 0.0714; 0.3656 0.8546 0.8765; 0.3815 0.8544 0.6266; 0.3660 0.8543 0.3757; 0.3819 0.8556 0.1262; 0.4350 0.5916 0.8190; 0.3175 0.5909 0.5672; 0.4330 0.5898 0.3172; 0.3155 0.5867 0.0651; 0.3724 0.3597 0.8690; 0.3857 0.3557 0.6216; 0.3645 0.3574 0.3706; 0.3907 0.3574 0.1189; 0.4277 0.0962 0.8256; 0.3151 0.0901 0.5732; 0.4311 0.0900 0.3205; 0.3048 0.0917 0.0724; 0.1157 0.8903 0.8782; 0.1318 0.8948 0.6261; 0.1161 0.8944 0.3782; 0.1332 0.8919 0.1295; 0.1832 0.6597 0.8229; 0.0691 0.6593 0.5717; 0.1848 0.6605 0.3213; 0.0713 0.6498 0.0782; 0.1212 0.3931 0.8746; 0.1336 0.3936 0.6238; 0.1147 0.3992 0.3752; 0.1345 0.3583 0.1216; 0.1776 0.1574 0.8305; 0.0663 0.1609 0.5691; 0.1791 0.1586 0.3177"}}, "notes_on_the_results": {"doubts": ["In every method the monoclinic cell lies 30 to 36% of the way from the pure phase to the tetragonal phase, so its permittivity can be far from an undistorted one's."]}, "run_times": ["one phase's search with PET-MAD, and its r²SCAN+rVV10 relaxations in our DFT code, 6 runs (95 atoms): 523 to 2,620 s each on 4 vCPUs (AMD EPYC).", "one phase's r²SCAN+rVV10 relaxations in our DFT code as a clamped film, with starts and steps from PET-MAD, 3 runs (95 atoms): 176 to 774 s each on 8 vCPUs (Intel Xeon).", "r²SCAN+rVV10 relaxations and responses to fields and strains, for 3 phases, in our DFT code (95 atoms): 4,350 s on 16 vCPUs (Intel Xeon).", "the phases relaxed again in r²SCAN, in our DFT code, with steps from PET-MAD (95 atoms): 152 s on 8 vCPUs (AMD EPYC).", "r²SCAN relaxations and responses to fields and strains, for 3 phases, in our DFT code (95 atoms): 3,870 s on 16 vCPUs (AMD EPYC 9755).", "the phases relaxed again in PBEsol, in our DFT code, with steps from PET-MAD (95 atoms): 193 s on 8 vCPUs (Intel Xeon).", "PBEsol relaxations and responses to fields and strains, for 3 phases, in our DFT code (95 atoms): 3,434 s on 16 vCPUs (Intel Xeon).", "the phases relaxed again in LDA, in our DFT code, with steps from PET-MAD (95 atoms): 177 s on 8 vCPUs (AMD EPYC).", "LDA relaxations and responses to fields and strains, for 3 phases, in our DFT code (95 atoms): 1,282 s on 16 vCPUs (Intel Xeon).", "HSE06 single points in our DFT code, with a search for lower electronic states (95 atoms): 837 s on 16 vCPUs (AMD EPYC)."]}